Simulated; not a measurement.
{"formula": "K2PdAs2Se6", "space_group": "P-3", "property": "refractive index and optical absorption", "method": {"name": "r²SCAN+rVV10 by independent particles, moved to HSE06's gap, without excitons, local fields, phonons or spin–orbit coupling", "program": "dft", "known_error": "In our tests on 54 crystals with direct gaps over 1.2 eV, it missed the refractive index measured below the gap by 3% on average, while Abbe numbers were about a quarter too high, and absorption near the edge was often only half the measured."}, "notes": ["The onsets share the error of HSE06's gap. In our tests on nine compounds of Pd, Pt or Ir without moments, none an oxide, fluoride or chloride, HSE06 missed the measured gap by 0.3 eV on average, either way.", "Coordinates of k are in the reciprocal axes of the conventional cell."], "caution": "The crystal's structure or ground state is in some doubt; see the notes after the results.", "structure": {"cell": {"a": 6.824, "c": 7.288}, "sites": [["K", "2d", "1/3", "2/3", 0.4109], ["Pd", "1a", 0, 0, 0], ["As", "2d", "1/3", "2/3", 0.9574], ["Se", "6g", 0.0988, 0.3269, 0.7857]], "relaxed_in": "r²SCAN+rVV10", "starting_structure": "a calculated one, made by putting other elements into a structure from the Materials Project or the Crystallography Open Database and relaxing it with the learned potential PET-OMat"}, "values": {"refractive_index_at_long_wavelengths": 3.23, "electronic_permittivity": 10.5, "refractive_index_at_589_nm": 3.99, "refractive_index_at_589_nm_by_polarisation": {"across c": 4.28, "along c": 3.43}, "birefringence_at_long_wavelengths": 0.718, "birefringence_at_589_nm": 0.851, "abbe_number": null, "onset_of_direct_absorption_at_1_per_μm_eV": 1.2, "onset_above_band_gap_eV": 0.38, "onset_of_direct_absorption_at_10_per_μm_eV": 1.35, "direct_absorption_at_589_nm_per_μm": 30, "efficiency_of_an_ideal_solar_cell_0.5_μm_thick_by_direct_absorption_percent": 19.4}, "ground_state": {"method": "r²SCAN+rVV10", "program": "dft", "energy_above_hull_meV_per_atom": 23, "magnetic_order": "none"}, "notes_on_the_results": {"notes": ["Every transition is moved up by 0.44 eV, which makes the least direct gap 1.20 eV, as in HSE06. The band gap in HSE06 is 0.82 eV, and without phonons nothing is absorbed between the two.", "The transition across r²SCAN+rVV10's least direct gap, at a point near k = (0.32, −0.01, 0.37), is weak: its Kane energy 2|p|²/m is 0.07 eV, as a mean over polarisations (0.06 across c and 0.07 along c). The first transition at that point whose mean Kane energy is 1 eV or more lies 2.88 eV higher.", "Up to 8 eV, the mean ε₂, smoothed by 0.1 eV, has peaks of 16 at 2.2 eV, 6.5 at 3.2 eV, 11 at 4.3 eV and 5.5 at 7.0 eV.", "Light of 589 nm lies above the direct gap, so the index there is the real part of a complex one, which we haven't tested and which can change fast with the wavelength. The mean index doesn't rise from 656 nm to 486, where it is 3.69 and 2.23, so it has no Abbe number.", "Sunlight (AM1.5G) offers 53.1 mA/cm² above the band gap of 0.82 eV, of which a film 500 nm thick on a mirror, with no reflection at its front, absorbs 39.7 by direct transitions. With only the radiative loss of a perfect absorber with that gap, a film's efficiency would be 19.4%. With so indirect a gap a real film also absorbs with a phonon's help, as silicon does, and could be far more efficient.", "The remaining notes are on the crystal's structure and ground state.", "In r²SCAN+rVV10, a gap as narrow as this crystal's is often half the real one, or less."]}, "run_times": {"this_property": ["HSE06 single point with band energies (11 atoms, 4×4×4 k-mesh, bands at 2 k-points): 43 s on 16 vCPUs (Intel Xeon).", "HSE06 single point (11 atoms, 4×4×4 k-mesh): 30 s on 16 vCPUs (Intel Xeon).", "r²SCAN+rVV10 single point with independent-particle optics (11 atoms, 5×5×5 k-mesh, 140 bands, k·p interpolation between the k-points): 82 s on 4 vCPUs (Intel Xeon).", "r²SCAN+rVV10 single point with independent-particle optics (11 atoms, 5×5×5 k-mesh, 1 k-point for the optics, 23 empty bands): 46 s on 4 vCPUs (Intel Xeon).", "Together these used 28 vCPU-minutes."]}}